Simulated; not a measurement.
{"formula": "Ca4Pd3Au", "space_group": "P4/mmm", "property": "plasma frequency and Fermi velocity", "method": {"name": "r²SCAN", "program": "The DFT code and BoltzTraP2 26.3.1", "known_error": "In our tests on 28 metals, its plasma frequencies missed the measured ones by 13% in the median and were mostly too high, most of all in the magnets Fe and FeSn, at 1.7 and 2.6 times the measured."}, "notes": ["BoltzTraP2 interpolated the bands from 735 irreducible k-points. The sums over the Fermi surface are at 300 K, without spin–orbit coupling. The plasma frequency is Drude's, unscreened. All electrons are taken to have one mean free path λ, which isn't calculated. Correlations that make electrons heavier are left out."], "structure": {"cell": {"a": 5, "c": 7.056}, "sites": [["Ca", "4i", 0, 0.5, 0.2446], ["Pd", "1a", 0, 0, 0], ["Pd", "1b", 0, 0, 0.5], ["Pd", "1c", 0.5, 0.5, 0], ["Au", "1d", 0.5, 0.5, 0.5]], "relaxed_in": "r²SCAN", "starting_structure": "a calculated one from the Alexandria database"}, "values": {"plasma_frequency_eV": 4.61, "rms_fermi_velocity_1e5_m_per_s": 8.05, "resistivity_times_mean_free_path_1e-16_ohm_m2": 19.8, "lowest_plasma_frequency_eV": 4.59, "highest_plasma_frequency_eV": 4.63, "resistivity_times_mean_free_path_along_best_axis_1e-16_ohm_m2": 19.4, "resistivity_times_mean_free_path_along_worst_axis_1e-16_ohm_m2": 20.6}, "ground_state": {"method": "r²SCAN", "program": "dft", "energy_above_hull_meV_per_atom": 20, "magnetic_order": "none"}, "notes_on_the_results": {"notes": ["The plasma frequency is 4.63 eV in the ab plane and 4.59 along c, with a root mean square of 4.61. On their own k-mesh, these sums have 0.28 states per eV and atom at the Fermi level.", "The resistivity times λ is 19.4 × 10⁻¹⁶ Ω m² in the ab plane and 20.6 along c, with a harmonic mean of 19.8.", "The remaining notes are on the crystal's structure and ground state.", "The crystal lies 20 meV per atom above another structure of this formula, one built by analogy with a form of Ca₄Pd₃Cu, in space group Pmm2."]}, "run_times": {"this_property": ["r²SCAN single point with band energies, 2 runs (8 atoms, 256 k-points): 17 s (bands at 54 k-points) and 18 s (bands at 126 k-points) on 4 vCPUs (AMD EPYC).", "r²SCAN single point with band energies, 5 runs (8 atoms, 256 k-points): from 10 s (bands at 280 k-points) to 19 s (bands at 735 k-points) on 16 vCPUs (AMD EPYC), summing to 65 s.", "BoltzTraP2, band interpolation and Boltzmann transport, 4 runs (8 atoms, 5 bands): from 8 s (54 irreducible k-points) to 14 s (735 irreducible k-points) on 4 vCPUs (AMD EPYC), summing to 39 s.", "Together these used 22 vCPU-minutes."]}}